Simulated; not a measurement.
{"formula": "KFe3(HAsO4)2(AsO4)2", "space_group": "C2/c", "property": "relaxed structure and formation energy", "method": {"name": "r²SCAN+U (U = 2.5 eV on Fe)", "program": "dft", "known_error": "On oxides and halides with a U in our tests, it missed measured formation enthalpies by 0.03 eV per atom and volumes by 1% on average. Its competing phases and elements may have used any of our builds. Put on one zero, their energies agreed within 0.13 meV per atom in nine of ten, but about one magnetic run in fifty ended in another state."}, "notes": ["The hull is built from a list of measured and predicted phases of these elements, in the same method. Most of those were relaxed by a learned potential and then loosely by DFT, which in a few left the potential's cell as it was.", "The energies of the metals with a U, and of O₂, F₂ and Cl₂, each have a shift that is fitted to measured formation enthalpies.", "A label such as Fe1 counts that element's sites, in the structure's order.", "Our list of phases has no other structure of this formula, so none was compared.", "A non-collinear magnetic order, of which none was calculated, may be lower.", "Its gap is called direct or indirect in the zone of the magnetic cell, which is twice as large as the crystal's primitive cell and folds its bands.", "In our tests on oxides, the gap in r²SCAN with a U missed measured ones by 0.5 eV on average, and was about as often too wide as too narrow.", "r²SCAN+U can choose the wrong magnetic order, or give one to a crystal that really has none."], "values": {"formation_energy_eV_per_atom": -1.565, "energy_above_hull_meV_per_atom": 0, "band_gap_eV": 2.84, "gap_is_direct": true, "least_direct_gap_eV": 2.84, "density_g_per_cm3": 3.72, "volume_Å3_per_atom": 13.11, "magnetic_order": "antiferromagnetic", "kind_of_order_is_decided_in_this_method": true, "net_moment_μB_per_formula_unit": 0.0, "dimensions_of_bonding": 3, "is_polar": false, "nearest_neighbours_Å": {"H–O": 0.98, "As–O": 1.66, "Fe–O": 1.95, "K–O": 2.74}, "neighbours": {"K": "8 O (6 at 2.74 to 2.81 and 2 at 3.16 Å) [2 more O at 3.79 Å]", "Fe1 and Fe2": "6 O at 1.95 to 2.11 Å [FeO₆ octahedron, angles 74 to 101°]", "H": "1 O at 0.98 Å, facing 1 O at 2.06 Å (O–H···O 138°)", "As1 and As2": "4 O at 1.66 to 1.74 Å [AsO₄ tetrahedron, angles 93 to 114°]", "O1": "1 H at 0.98 Å, 1 As at 1.73 Å and 1 K at 2.81 Å", "O2": "1 As at 1.68 Å, 1 Fe at 1.98 Å (As–O–Fe 124°) and 1 K at 3.16 Å", "O3 and O4": "1 As at 1.66 to 1.67 Å, 1 Fe at 1.95 to 2.00 Å (As–O–Fe 127 to 138°) and 1 K at 2.74 to 2.80 Å", "O5 and O6": "1 As at 1.67 Å and 1 Fe at 1.95 to 2.01 Å (As–O–Fe 129 to 138°)", "O7 and O8": "1 As at 1.73 to 1.74 Å and 2 Fe at 2.04 to 2.11 Å"}, "shortest_distances_of_other_pairs_Å": {"K–Fe": 3.59, "Fe–Fe": 3.72}, "lowest_mixture_of_other_formulas": [{"formula": "KFeAs2O7", "space_group": "P-1", "share_of_atoms": 0.423, "formation_energy_eV_per_atom": -1.678, "structure_is_from": "the Materials Project"}, {"formula": "FeAsO4", "space_group": "P2_1/c", "share_of_atoms": 0.346, "formation_energy_eV_per_atom": -1.54, "structure_is_from": "the Materials Project"}, {"formula": "FeAsO4·2H2O", "space_group": "Pbca", "share_of_atoms": 0.231, "formation_energy_eV_per_atom": -1.339}], "energy_above_that_mixture_meV_per_atom": -13}, "measured": ["Measured at an unlisted temperature: a = 18.975 Å, b = 6.585 Å, c = 10.955 Å and β = 100.42° (Schwendtner and Kolitsch, European Journal of Mineralogy, 2007; COD 9010806). The relaxed volume is 1.3% larger. In the measured cell, the relaxed fractional coordinates put every atom but H within 0.04 Å of its measured place, and every H within 0.16 Å. A measured place of H is often rough, above all where it was found with X-rays, which hardly see H and put it too near the atom that it is bonded to.", "Measured: volume 12.94 Å³/atom (diffraction)."], "structure": {"cell": {"a": 19.081, "b": 6.603, "c": 11.002, "beta": 100.27}, "sites": [["K", "4e", 0, 0.1602, 0.25], ["Fe", "4c", 0.25, 0.25, 0], ["Fe", "8f", 0.1495, 0.4789, 0.2258], ["H", "8f", 0.0379, 0.2505, 0.6002], ["As", "8f", 0.0783, 0.3397, 0.9487], ["As", "8f", 0.1977, 0.0202, 0.7295], ["O", "8f", 0.0072, 0.1764, 0.9084], ["O", "8f", 0.071, 0.4559, 0.0817], ["O", "8f", 0.0808, 0.4902, 0.337], ["O", "8f", 0.1464, 0.1777, 0.2466], ["O", "8f", 0.1468, 0.2228, 0.6882], ["O", "8f", 0.1486, 0.1846, 0.9655], ["O", "8f", 0.2377, 0.441, 0.14], ["O", "8f", 0.24, 0.476, 0.8642]], "relaxed_in": "r²SCAN+U (U = 2.5 eV on Fe)", "before_relaxation": {"source": "a measured one from the Crystallography Open Database", "space_group": "C2/c", "cell": {"a": 18.975, "b": 6.585, "c": 10.955, "beta": 100.42}, "sites": [["K", "4e", 0, 0.161, 0.25], ["Fe", "4c", 0.25, 0.25, 0], ["Fe", "8f", 0.149, 0.4804, 0.225], ["H", "8f", 0.0364, 0.228, 0.595], ["As", "8f", 0.0777, 0.3376, 0.9477], ["As", "8f", 0.1975, 0.0186, 0.7297], ["O", "8f", 0.0066, 0.1734, 0.909], ["O", "8f", 0.0712, 0.456, 0.0802], ["O", "8f", 0.0799, 0.4942, 0.3347], ["O", "8f", 0.1464, 0.1794, 0.2473], ["O", "8f", 0.1465, 0.221, 0.6871], ["O", "8f", 0.1486, 0.1833, 0.9652], ["O", "8f", 0.2377, 0.4425, 0.1395], ["O", "8f", 0.24, 0.474, 0.8637]]}}, "notes_on_the_results": {"notes": ["DFT reaches this structure both by itself and after a learned potential has taken the relaxation's first steps. No distortion of lower symmetry was looked for, except any that an order of spins or orbitals brings, so the crystal may be unstable against one.", "Through its 6 O, Fe1 shares corners with 4 Fe (Fe–O–Fe 125 to 129°) and 6 As. Through its 6 O, Fe2 shares an edge with 1 As, and corners with 2 Fe (Fe–O–Fe 125 to 129°) and 4 As. Through its 4 O, As1 shares corners with 3 Fe. Through its 4 O, As2 shares an edge with 1 Fe, and corners with 4 Fe. That count leaves out K.", "The formation energy is relative to bcc K, Fe's fitted energy, H₂ molecules, black As (not its usual form) and O₂'s fitted energy.", "The relaxed crystal is itself among the listed phases, one from the Materials Project, and the Materials Project or the COD lists a sample in its space group.", "Occupations of the d shells' natural orbitals, out of 1 for each spin, with U = 2.5 eV on Fe: Fe1, majority 1.00 × 2, 0.99 × 3 and minority 0.25, 0.22, 0.10, 0.08, 0.06; Fe2, majority 1.00 × 2, 0.99 × 3 and minority 0.24, 0.23, 0.10, 0.09, 0.07."]}, "run_times": {"relaxation_and_ground_state": ["The learned potential PET-OMat, first guess at the structure, which DFT may not use (52 atoms): 26 s on 4 vCPUs (AMD EPYC).", "r²SCAN+U single point, 29 runs (spin-polarised): from 10 s (52 atoms, 12 k-points, light settings) to 3.1 min (104 atoms, 36 k-points) on 16 vCPUs, summing to 12 min.", "r²SCAN+U single point (52 atoms, 10 k-points, light settings): 25 s on 4 vCPUs (AMD EPYC).", "r²SCAN+U relaxation, 4 runs (spin-polarised): from 29 s (52 atoms, 12 k-points, 6 steps) to 97 s (104 atoms, 8 k-points, 5 steps) on 16 vCPUs (AMD EPYC), summing to 3.3 min.", "r²SCAN+U single point with band energies, 2 runs (104 atoms, 36 k-points, spin-polarised): 5.8 min (bands at 30 k-points) and 6.0 min (bands at 54 k-points) on 16 vCPUs (AMD EPYC).", "Together these used 7.2 vCPU-hours."]}}